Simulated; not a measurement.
{"formula": "Ca2NiRhO6", "space_group": "P2_1/c", "property": "Bader charges", "method": {"name": "r²SCAN+U (U = 2.4 eV on Ni), with Bader's analysis of the density", "program": "our DFT code", "known_error": "In our tests on over 100 crystals, our DFT code's and VASP's mean charges of an element differed by 0.01 e in the median, and by about 0.3 e at most, in perchlorates, where our DFT code's match a calculation with all the electrons."}, "notes": ["A Bader charge is not an oxidation state: in a salt it's usually smaller, and in an alloy it also counts how the atoms share the space.", "Our own script averages the atoms' charges, and gives any maximum of the density on a bond between two like atoms of a non-metal or metalloid to those atoms.", "The remaining notes are on the crystal's structure and ground state.", "r²SCAN+U can choose the wrong magnetic order, or give one to a crystal that really has none."], "caution": "The crystal's structure or ground state is in some doubt; see the notes after the results.", "structure": {"cell": {"a": 5.336, "b": 5.522, "c": 9.265, "beta": 125}, "sites": [["Ca", "4e", 0.2341, 0.0602, 0.7487], ["Ni", "2a", 0, 0, 0], ["Rh", "2d", 0.5, 0, 0.5], ["O", "4e", 0.1607, 0.1955, 0.4543], ["O", "4e", 0.2594, 0.7095, 0.4515], ["O", "4e", 0.3478, 0.0257, 0.2553]], "relaxed_in": "r²SCAN+U (U = 2.4 eV on Ni)", "starting_structure": "a calculated one from the Alexandria database"}, "values": {"mean_charges_e": {"Ca": 1.61, "Ni": 1.4, "Rh": 1.93, "O": -1.09}, "mean_basin_volumes_Å3": {"Ca": 11.1, "Ni": 8.2, "Rh": 9.6, "O": 12.0}}, "ground_state": {"method": "r²SCAN+U", "program": "our DFT code", "energy_above_hull_meV_per_atom": 21, "magnetic_order": "antiferromagnetic"}, "notes_on_the_results": {"notes": ["The remaining notes are on the crystal's structure and ground state.", "In its magnetic order, a distortion shifts atoms by up to 0.03 Å, which is averaged out in the structure that is given.", "The crystal has moments on Rh, which has no U, and in our tests on such compounds the gap in r²SCAN+U was typically a third of HSE06's.", "The ground state leaves out spin–orbit coupling, which is strong on Rh, and can change or remove the moments, and with them the order and any gap."]}, "run_times": {"this_property": ["Our DFT code, r²SCAN+U single point with Bader charges (40 atoms, 96 k-points, spin-polarised): 3.8 min on 16 vCPUs (Intel Xeon)."]}}